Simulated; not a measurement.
{"material": "amorphous B₀.₆Al₀.₄O₀.₉₁N₀.₃₉ on 4H-SiC", "family": "amorphous insulators on GaN and silicon carbide", "design": {"channel": "4H-SiC", "host": "B", "guest": "Al", "share": 0.4, "nitrogen": 0.3}, "what": "one periodic stack of amorphous B₀.₆Al₀.₄O₀.₉₁N₀.₃₉ and 4H-SiC(0001), with two interfaces", "formula": "Al22B33C120H24N25O57Si120", "method": "Quenched from the melt with the learned potential PET-MAD, and partly relaxed in r²SCAN with the channel's inner planes held. The barriers use this stack's line-up, HSE06 edges for the channel, and dielectric-dependent PBE0 edges for the vibrating glass. The channel is two mirrored halves, whose backs are capped with hydrogen and face each other across a gap.", "check_against_measurements": {"summary": "Barriers for holes were compared with 18 photoemission values from three groups, mostly of simple oxides on GaN. A change of insulator within one group's values was 0.63 eV off, against 1.03 eV for predicting no change, but among the metal oxides alone it was hardly better than predicting no change. Barriers for electrons failed the same check (1.6 eV off, no better than no change), and oxynitrides, the interface's own dipole and the other properties are unchecked.", "properties": {"barrier for holes": {"bar": "missed, with an error in a change of 0.63 eV, where 0.5 was allowed and predicting no change gives 1.03", "least_change_taken_as_resolved": "0.65 eV"}}, "failed": {"barrier for electrons": "an error in a change of 1.63 eV, against a bar of 0.50 and 1.60 for predicting no change"}}, "known_limit": "Against 12 measured cases on GaN and SiC, ten of this method's conduction edges were within about 0.8 eV, as often high as low. MgO's was about 3 eV too low, and that of an oxide of Al and Ti 1.5 eV too high. So a change in the barrier for electrons between insulators was no better than predicting none.", "caveats": ["By our own rule, a cell is partly crystallised if its cations' strongest Bragg peak is over half a perfect crystal's. Glassy ones have 0.15 to 0.4 of it, and some lie between.", "The hybrid's gaps of these glasses can miss those of real films by about 2 eV either way. Silica's is 9.9 eV against a measured 8.9 (Afanas'ev and Stesmans, 2000), and MgO's barriers on GaN are 2.3 eV for holes and 0.1 for electrons, against a measured 1.2 and 2.8 (Supardan and colleagues, 2019)."], "quench_ps": 14.1, "partly_crystallised": false, "strongest_bragg_peak_of_the_cations": 0.168, "barriers_ev": {"electrons": 2.008, "holes": 1.405}, "r2scan_gap_at_one_k_point_ev": 1.897, "largest_force_left_ev_angstrom": 0.101, "structure_from_learned_potential": {"lattice_angstrom": [[9.228, 5.328, 0.0], [-9.228, 5.328, 0.0], [0.0, 0.0, 46.441]], "sites_fractional": [["Si", 0.004, 0.5036, 0.5931], ["Si", 0.1618, 0.8335, 0.5905], ["Si", 0.0001, 0.0026, 0.587], ["Si", 0.1628, 0.3265, 0.5908], ["Si", 0.3329, 0.6665, 0.5924], ["Si", 0.3355, 0.1698, 0.5899], ["Si", 0.502, 0.5015, 0.5888], ["Si", 0.6635, 0.8365, 0.5888], ["Si", 0.5045, 0.0004, 0.5882], ["Si", 0.6637, 0.3363, 0.5909], ["Si", 0.8314, 0.6708, 0.5884], ["Si", 0.8358, 0.1745, 0.5893], ["C", 0.168, 0.6694, 0.578], ["C", 0.334, 0.9994, 0.5779], ["C", 0.167, 0.1651, 0.5751], ["C", 0.3323, 0.4994, 0.5782], ["C", 0.4966, 0.8317, 0.5757], ["C", 0.501, 0.3364, 0.5754], ["C", 0.6664, 0.6703, 0.576], ["C", 0.833, 0.0045, 0.5769], ["C", 0.6678, 0.1707, 0.5761], ["C", 0.8349, 0.504, 0.5785], ["C", 0.9979, 0.8347, 0.5751], ["C", 0.0014, 0.3381, 0.5765], ["Si", 0.1671, 0.6669, 0.5367], ["Si", 0.3332, 0.9994, 0.5363], ["Si", 0.1669, 0.1667, 0.5353], ["Si", 0.3326, 0.4998, 0.5366], ["Si", 0.4985, 0.8324, 0.5355], ["Si", 0.5, 0.3338, 0.5355], ["Si", 0.6665, 0.667, 0.5353], ["Si", 0.8334, 0.0013, 0.5356], ["Si", 0.667, 0.1678, 0.5356], ["Si", 0.834, 0.5006, 0.5366], ["Si", 0.9999, 0.8331, 0.5349], ["Si", 0.0003, 0.3347, 0.5362], ["C", 0.1667, 0.5, 0.5224], ["C", 0.3333, 0.8333, 0.5224], ["C", 0.1667, 1.0, 0.5224], ["C", 0.3333, 0.3333, 0.5224], ["C", 0.5, 0.6667, 0.5224], ["C", 0.5, 0.1667, 0.5224], ["C", 0.6667, 0.5, 0.5224], ["C", 0.8333, 0.8333, 0.5224], ["C", 0.6667, 1.0, 0.5224], ["C", 0.8333, 0.3333, 0.5224], ["C", 0.0, 0.6667, 0.5224], ["C", 0.0, 0.1667, 0.5224], ["Si", 0.1667, 0.5, 0.4817], ["Si", 0.3333, 0.8333, 0.4817], ["Si", 0.1667, 1.0, 0.4817], ["Si", 0.3333, 0.3333, 0.4817], ["Si", 0.5, 0.6667, 0.4817], ["Si", 0.5, 0.1667, 0.4817], ["Si", 0.6667, 0.5, 0.4817], ["Si", 0.8333, 0.8333, 0.4817], ["Si", 0.6667, 1.0, 0.4817], ["Si", 0.8333, 0.3333, 0.4817], ["Si", 0.0, 0.6667, 0.4817], ["Si", 0.0, 0.1667, 0.4817], ["C", 0.1667, 0.6667, 0.4681], ["C", 0.3333, 0.0, 0.4681], ["C", 0.1667, 0.1667, 0.4681], ["C", 0.3333, 0.5, 0.4681], ["C", 0.5, 0.8333, 0.4681], ["C", 0.5, 0.3333, 0.4681], ["C", 0.6667, 0.6667, 0.4681], ["C", 0.8333, 0.0, 0.4681], ["C", 0.6667, 0.1667, 0.4681], ["C", 0.8333, 0.5, 0.4681], ["C", 0.0, 0.8333, 0.4681], ["C", 0.0, 0.3333, 0.4681], ["Si", 0.1667, 0.6667, 0.4274], ["Si", 0.3333, 0.0, 0.4274], ["Si", 0.1667, 0.1667, 0.4274], ["Si", 0.3333, 0.5, 0.4274], ["Si", 0.5, 0.8333, 0.4274], ["Si", 0.5, 0.3333, 0.4274], ["Si", 0.6667, 0.6667, 0.4274], ["Si", 0.8333, 0.0, 0.4274], ["Si", 0.6667, 0.1667, 0.4274], ["Si", 0.8333, 0.5, 0.4274], ["Si", 0.0, 0.8333, 0.4274], ["Si", 0.0, 0.3333, 0.4274], ["C", 1.0, 0.5, 0.414], ["C", 0.1667, 0.8333, 0.414], ["C", 0.0, 0.0, 0.414], ["C", 0.1667, 0.3333, 0.414], ["C", 0.3333, 0.6667, 0.414], ["C", 0.3333, 0.1667, 0.414], ["C", 0.5, 0.5, 0.414], ["C", 0.6667, 0.8333, 0.414], ["C", 0.5, 1.0, 0.414], ["C", 0.6667, 0.3333, 0.414], ["C", 0.8333, 0.6667, 0.414], ["C", 0.8333, 0.1667, 0.414], ["Si", 1.0, 0.5, 0.3732], ["Si", 0.1667, 0.8333, 0.3732], ["Si", 0.0, 0.0, 0.3732], ["Si", 0.1667, 0.3333, 0.3732], ["Si", 0.3333, 0.6667, 0.3732], ["Si", 0.3333, 0.1667, 0.3732], ["Si", 0.5, 0.5, 0.3732], ["Si", 0.6667, 0.8333, 0.3732], ["Si", 0.5, 1.0, 0.3732], ["Si", 0.6667, 0.3333, 0.3732], ["Si", 0.8333, 0.6667, 0.3732], ["Si", 0.8333, 0.1667, 0.3732], ["C", 0.1667, 0.6667, 0.3596], ["C", 0.3333, 0.0, 0.3596], ["C", 0.1667, 0.1667, 0.3596], ["C", 0.3333, 0.5, 0.3596], ["C", 0.5, 0.8333, 0.3596], ["C", 0.5, 0.3333, 0.3596], ["C", 0.6667, 0.6667, 0.3596], ["C", 0.8333, 0.0, 0.3596], ["C", 0.6667, 0.1667, 0.3596], ["C", 0.8333, 0.5, 0.3596], ["C", 0.0, 0.8333, 0.3596], ["C", 0.0, 0.3333, 0.3596], ["H", 0.1667, 0.6667, 0.3366], ["H", 0.3333, 0.0, 0.3366], ["H", 0.1667, 0.1667, 0.3366], ["H", 0.3333, 0.5, 0.3366], ["H", 0.5, 0.8333, 0.3366], ["H", 0.5, 0.3333, 0.3366], ["H", 0.6667, 0.6667, 0.3366], ["H", 0.8333, 0.0, 0.3366], ["H", 0.6667, 0.1667, 0.3366], ["H", 0.8333, 0.5, 0.3366], ["H", 0.0, 0.8333, 0.3366], ["H", 0.0, 0.3333, 0.3366], ["Si", 0.0005, 0.5084, 0.002], ["Si", 0.1681, 0.8414, 0.0007], ["Si", 0.0069, 0.9993, 0.9977], ["Si", 0.1589, 0.337, 0.9974], ["Si", 0.341, 0.6745, 0.0017], ["Si", 0.3379, 0.1732, 0.0003], ["Si", 0.5047, 0.5029, 0.0], ["Si", 0.6639, 0.8363, 0.0006], ["Si", 0.5006, 0.0051, 0.0002], ["Si", 0.6703, 0.3323, 0.9999], ["Si", 0.8273, 0.6646, 0.0017], ["Si", 0.8388, 0.1735, 0.9994], ["C", 0.1714, 0.6728, 0.0133], ["C", 0.3347, 0.0052, 0.0145], ["C", 0.1668, 0.172, 0.0116], ["C", 0.333, 0.4998, 0.0114], ["C", 0.5027, 0.8401, 0.0149], ["C", 0.5058, 0.3381, 0.0137], ["C", 0.665, 0.6709, 0.0143], ["C", 0.8376, 0.0027, 0.0108], ["C", 0.6705, 0.1682, 0.0136], ["C", 0.8315, 0.5006, 0.0145], ["C", 0.9966, 0.8324, 0.0138], ["C", 0.0005, 0.3396, 0.014], ["Si", 0.1678, 0.6681, 0.0544], ["Si", 0.3337, 0.001, 0.0544], ["Si", 0.1663, 0.1677, 0.0533], ["Si", 0.3328, 0.4989, 0.0536], ["Si", 0.5005, 0.8349, 0.0549], ["Si", 0.5013, 0.3341, 0.0542], ["Si", 0.6662, 0.6674, 0.0547], ["Si", 0.8345, 0.0005, 0.0533], ["Si", 0.6674, 0.167, 0.0542], ["Si", 0.8325, 0.4995, 0.0548], ["Si", 0.9993, 0.8336, 0.0543], ["Si", 0.0001, 0.3342, 0.0544], ["C", 0.1667, 0.5, 0.0677], ["C", 0.3333, 0.8333, 0.0677], ["C", 0.1667, 1.0, 0.0677], ["C", 0.3333, 0.3333, 0.0677], ["C", 0.5, 0.6667, 0.0677], ["C", 0.5, 0.1667, 0.0677], ["C", 0.6667, 0.5, 0.0677], ["C", 0.8333, 0.8333, 0.0677], ["C", 0.6667, 1.0, 0.0677], ["C", 0.8333, 0.3333, 0.0677], ["C", 0.0, 0.6667, 0.0677], ["C", 0.0, 0.1667, 0.0677], ["Si", 0.1667, 0.5, 0.1084], ["Si", 0.3333, 0.8333, 0.1084], ["Si", 0.1667, 1.0, 0.1084], ["Si", 0.3333, 0.3333, 0.1084], ["Si", 0.5, 0.6667, 0.1084], ["Si", 0.5, 0.1667, 0.1084], ["Si", 0.6667, 0.5, 0.1084], ["Si", 0.8333, 0.8333, 0.1084], ["Si", 0.6667, 1.0, 0.1084], ["Si", 0.8333, 0.3333, 0.1084], ["Si", 0.0, 0.6667, 0.1084], ["Si", 0.0, 0.1667, 0.1084], ["C", 0.1667, 0.6667, 0.122], ["C", 0.3333, 0.0, 0.122], ["C", 0.1667, 0.1667, 0.122], ["C", 0.3333, 0.5, 0.122], ["C", 0.5, 0.8333, 0.122], ["C", 0.5, 0.3333, 0.122], ["C", 0.6667, 0.6667, 0.122], ["C", 0.8333, 0.0, 0.122], ["C", 0.6667, 0.1667, 0.122], ["C", 0.8333, 0.5, 0.122], ["C", 0.0, 0.8333, 0.122], ["C", 0.0, 0.3333, 0.122], ["Si", 0.1667, 0.6667, 0.1627], ["Si", 0.3333, 0.0, 0.1627], ["Si", 0.1667, 0.1667, 0.1627], ["Si", 0.3333, 0.5, 0.1627], ["Si", 0.5, 0.8333, 0.1627], ["Si", 0.5, 0.3333, 0.1627], ["Si", 0.6667, 0.6667, 0.1627], ["Si", 0.8333, 0.0, 0.1627], ["Si", 0.6667, 0.1667, 0.1627], ["Si", 0.8333, 0.5, 0.1627], ["Si", 0.0, 0.8333, 0.1627], ["Si", 0.0, 0.3333, 0.1627], ["C", 1.0, 0.5, 0.1761], ["C", 0.1667, 0.8333, 0.1761], ["C", 0.0, 0.0, 0.1761], ["C", 0.1667, 0.3333, 0.1761], ["C", 0.3333, 0.6667, 0.1761], ["C", 0.3333, 0.1667, 0.1761], ["C", 0.5, 0.5, 0.1761], ["C", 0.6667, 0.8333, 0.1761], ["C", 0.5, 1.0, 0.1761], ["C", 0.6667, 0.3333, 0.1761], ["C", 0.8333, 0.6667, 0.1761], ["C", 0.8333, 0.1667, 0.1761], ["Si", 1.0, 0.5, 0.2169], ["Si", 0.1667, 0.8333, 0.2169], ["Si", 0.0, 0.0, 0.2169], ["Si", 0.1667, 0.3333, 0.2169], ["Si", 0.3333, 0.6667, 0.2169], ["Si", 0.3333, 0.1667, 0.2169], ["Si", 0.5, 0.5, 0.2169], ["Si", 0.6667, 0.8333, 0.2169], ["Si", 0.5, 1.0, 0.2169], ["Si", 0.6667, 0.3333, 0.2169], ["Si", 0.8333, 0.6667, 0.2169], ["Si", 0.8333, 0.1667, 0.2169], ["C", 0.1667, 0.6667, 0.2304], ["C", 0.3333, 0.0, 0.2304], ["C", 0.1667, 0.1667, 0.2304], ["C", 0.3333, 0.5, 0.2304], ["C", 0.5, 0.8333, 0.2304], ["C", 0.5, 0.3333, 0.2304], ["C", 0.6667, 0.6667, 0.2304], ["C", 0.8333, 0.0, 0.2304], ["C", 0.6667, 0.1667, 0.2304], ["C", 0.8333, 0.5, 0.2304], ["C", 0.0, 0.8333, 0.2304], ["C", 0.0, 0.3333, 0.2304], ["H", 0.1667, 0.6667, 0.2535], ["H", 0.3333, 0.0, 0.2535], ["H", 0.1667, 0.1667, 0.2535], ["H", 0.3333, 0.5, 0.2535], ["H", 0.5, 0.8333, 0.2535], ["H", 0.5, 0.3333, 0.2535], ["H", 0.6667, 0.6667, 0.2535], ["H", 0.8333, 0.0, 0.2535], ["H", 0.6667, 0.1667, 0.2535], ["H", 0.8333, 0.5, 0.2535], ["H", 0.0, 0.8333, 0.2535], ["H", 0.0, 0.3333, 0.2535], ["Al", 0.4912, 0.1586, 0.9483], ["B", 0.3005, 0.2438, 0.6889], ["O", 0.4916, 0.7704, 0.923], ["O", 0.293, 0.757, 0.8144], ["O", 0.0241, 0.3156, 0.6794], ["B", 0.9862, 0.3042, 0.9495], ["B", 0.3479, 0.6974, 0.9095], ["Al", 0.8459, 0.4672, 0.9364], ["O", 0.6435, 0.566, 0.818], ["Al", 0.0958, 0.671, 0.6492], ["Al", 0.767, 0.9849, 0.7476], ["N", 0.7573, 0.9097, 0.8922], ["B", 0.6526, 0.8737, 0.8267], ["Al", 0.6701, 0.1827, 0.6406], ["N", 0.8037, 0.9351, 0.8251], ["O", 0.9823, 0.666, 0.6811], ["N", 0.1466, 0.9608, 0.9171], ["O", 0.0045, 0.9772, 0.6245], ["O", 0.9279, 0.0495, 0.7208], ["B", 0.864, 0.023, 0.9043], ["N", 0.3759, 0.3723, 0.7742], ["O", 0.5343, 0.5118, 0.6249], ["B", 0.591, 0.6218, 0.7478], ["B", 0.5749, 0.8981, 0.6393], ["Al", 0.6484, 0.6822, 0.644], ["O", 0.7819, 0.9709, 0.6781], ["O", 0.5326, 0.2664, 0.7766], ["N", 0.646, 0.8318, 0.6255], ["Al", 0.1239, 0.2093, 0.8801], ["N", 0.8427, 0.7054, 0.7833], ["B", 0.2809, 0.5201, 0.8684], ["B", 0.2545, 0.9349, 0.7281], ["N", 0.6816, 0.0703, 0.767], ["B", 0.5907, 0.0246, 0.7909], ["B", 0.3612, 0.4956, 0.7637], ["N", 0.1083, 0.8168, 0.627], ["O", 0.7935, 0.6298, 0.9665], ["O", 0.994, 0.5304, 0.9668], ["O", 0.2837, 0.5409, 0.7786], ["Al", 0.8727, 0.9235, 0.8595], ["O", 0.1251, 0.2148, 0.7937], ["B", 0.9867, 0.8368, 0.6284], ["N", 0.4496, 0.5783, 0.7379], ["O", 0.8792, 0.6419, 0.735], ["N", 0.5637, 0.9153, 0.8124], ["N", 0.1332, 0.2878, 0.6261], ["Al", 0.1165, 0.6877, 0.9454], ["Al", 0.243, 0.5737, 0.8126], ["O", 0.9708, 0.6465, 0.9213], ["O", 0.676, 0.2612, 0.7237], ["B", 0.121, 0.4425, 0.6908], ["O", 0.6745, 0.3215, 0.9636], ["Al", 0.0058, 0.3299, 0.642], ["O", 0.5064, 0.0187, 0.9654], ["B", 0.8721, 0.9564, 0.6962], ["O", 0.084, 0.718, 0.8648], ["Al", 0.531, 0.5738, 0.8436], ["O", 0.5354, 0.632, 0.6749], ["O", 0.6339, 0.8234, 0.9651], ["B", 0.6275, 0.5204, 0.9015], ["O", 0.9864, 0.1362, 0.9084], ["O", 0.2342, 0.696, 0.9198], ["O", 0.2822, 0.2879, 0.7168], ["O", 0.9051, 0.8522, 0.6925], ["O", 0.1219, 0.3449, 0.9621], ["B", 0.1168, 0.9394, 0.9484], ["O", 0.4343, 0.3493, 0.6776], ["O", 0.3351, 0.5057, 0.8404], ["O", 0.5451, 0.0019, 0.6242], ["O", 0.8641, 0.1999, 0.9643], ["Al", 0.5813, 0.0861, 0.7365], ["O", 0.9249, 0.3974, 0.8721], ["N", 0.1771, 0.1202, 0.6787], ["O", 0.2725, 0.5082, 0.6854], ["Al", 0.118, 0.1105, 0.7159], ["O", 0.6716, 0.1738, 0.6771], ["B", 0.2823, 0.0972, 0.9076], ["O", 0.0364, 0.0939, 0.8502], ["B", 0.6623, 0.5444, 0.9522], ["O", 0.2918, 0.1319, 0.795], ["Al", 0.4187, 0.4917, 0.7018], ["O", 0.069, 0.4639, 0.8271], ["B", 0.9679, 0.7111, 0.8523], ["B", 0.792, 0.6069, 0.758], ["Al", 0.9949, 0.781, 0.7125], ["Al", 0.1638, 0.147, 0.6409], ["O", 0.9208, 0.7934, 0.8692], ["Al", 0.9764, 0.0694, 0.8101], ["B", 0.2619, 0.2416, 0.7881], ["O", 0.1383, 0.9629, 0.7296], ["B", 0.0367, 0.42, 0.8538], ["B", 0.6464, 0.9445, 0.6881], ["N", 0.1597, 0.8499, 0.9645], ["O", 0.6391, 0.9671, 0.7174], ["B", 0.1792, 0.6865, 0.7017], ["O", 0.8962, 0.9646, 0.7736], ["N", 0.1325, 0.3958, 0.8762], ["N", 0.0172, 0.5003, 0.63], ["N", 0.452, 0.0257, 0.7961], ["Al", 0.3886, 0.6855, 0.6652], ["O", 0.0341, 0.9921, 0.9626], ["O", 0.3693, 0.6955, 0.9666], ["B", 0.9444, 0.5279, 0.6934], ["O", 0.5852, 0.7601, 0.8471], ["B", 0.5154, 0.3821, 0.7689], ["O", 0.4187, 0.1226, 0.9142], ["O", 0.3387, 0.6733, 0.6277], ["N", 0.6455, 0.3248, 0.6273], ["O", 0.2705, 0.1982, 0.8911], ["B", 0.4132, 0.8843, 0.8106], ["B", 0.7867, 0.6358, 0.8116], ["N", 0.6332, 0.516, 0.7558], ["N", 0.5806, 0.5713, 0.8812], ["B", 0.002, 0.3887, 0.8958], ["B", 0.4231, 0.139, 0.7897], ["O", 0.359, 0.1821, 0.966], ["N", 0.3681, 0.645, 0.8834], ["O", 0.5323, 0.5129, 0.9644], ["O", 0.1814, 0.7831, 0.7217], ["N", 0.0748, 0.5331, 0.7052], ["O", 0.8899, 0.6363, 0.8292], ["O", 0.8382, 0.7177, 0.6265], ["O", 0.2463, 0.7315, 0.6754], ["O", 0.393, 0.0187, 0.7313], ["B", 0.82, 0.8168, 0.7723], ["Al", 0.5736, 0.7464, 0.887], ["B", 0.7206, 0.2826, 0.6967], ["B", 0.5007, 0.7691, 0.9528], ["N", 0.954, 0.3678, 0.9242], ["Al", 0.0523, 0.7926, 0.8967], ["O", 0.8141, 0.4216, 0.6869], ["O", 0.8312, 0.1906, 0.6257], ["N", 0.5302, 0.8795, 0.6686], ["Al", 0.4893, 0.3334, 0.6409], ["N", 0.6801, 0.489, 0.9247], ["N", 0.3335, 0.1807, 0.6257], ["O", 0.7027, 0.7771, 0.7516]]}, "structure_after_r2scan": {"lattice_angstrom": [[9.228, 5.328, 0.0], [-9.228, 5.328, 0.0], [0.0, 0.0, 46.441]], "sites_fractional": [["Si", 0.0021, 0.4986, 0.5931], ["Si", 0.1603, 0.8293, 0.5909], ["Si", 0.9989, 0.9987, 0.5871], ["Si", 0.1612, 0.3223, 0.5909], ["Si", 0.3314, 0.6622, 0.5922], ["Si", 0.3339, 0.1665, 0.5899], ["Si", 0.5011, 0.4979, 0.589], ["Si", 0.6617, 0.8324, 0.589], ["Si", 0.5026, 0.9963, 0.5884], ["Si", 0.6619, 0.3316, 0.5913], ["Si", 0.8295, 0.667, 0.5887], ["Si", 0.8341, 0.1698, 0.589], ["C", 0.1664, 0.6656, 0.578], ["C", 0.3326, 0.996, 0.578], ["C", 0.1657, 0.1616, 0.575], ["C", 0.3314, 0.4959, 0.5782], ["C", 0.4953, 0.8285, 0.5757], ["C", 0.5, 0.3332, 0.5755], ["C", 0.6652, 0.6669, 0.576], ["C", 0.8318, 0.0004, 0.577], ["C", 0.6663, 0.1667, 0.5761], ["C", 0.8332, 0.5002, 0.5787], ["C", 0.9965, 0.8311, 0.5751], ["C", 0.9999, 0.334, 0.5764], ["Si", 0.1669, 0.6665, 0.5368], ["Si", 0.3329, 0.9987, 0.5364], ["Si", 0.1667, 0.1661, 0.5353], ["Si", 0.3326, 0.4991, 0.5367], ["Si", 0.4983, 0.8319, 0.5356], ["Si", 0.5, 0.3333, 0.5356], ["Si", 0.6663, 0.6665, 0.5354], ["Si", 0.8332, 0.0006, 0.5357], ["Si", 0.6667, 0.1673, 0.5357], ["Si", 0.8335, 0.5001, 0.5367], ["Si", 0.9996, 0.8327, 0.535], ["Si", 0.0002, 0.3341, 0.5361], ["C", 0.1667, 0.5, 0.5224], ["C", 0.3333, 0.8333, 0.5224], ["C", 0.1667, 1.0, 0.5224], ["C", 0.3333, 0.3333, 0.5224], ["C", 0.5, 0.6667, 0.5224], ["C", 0.5, 0.1667, 0.5224], ["C", 0.6667, 0.5, 0.5224], ["C", 0.8333, 0.8333, 0.5224], ["C", 0.6667, 1.0, 0.5224], ["C", 0.8333, 0.3333, 0.5224], ["C", 0.0, 0.6667, 0.5224], ["C", 0.0, 0.1667, 0.5224], ["Si", 0.1667, 0.5, 0.4817], ["Si", 0.3333, 0.8333, 0.4817], ["Si", 0.1667, 1.0, 0.4817], ["Si", 0.3333, 0.3333, 0.4817], ["Si", 0.5, 0.6667, 0.4817], ["Si", 0.5, 0.1667, 0.4817], ["Si", 0.6667, 0.5, 0.4817], ["Si", 0.8333, 0.8333, 0.4817], ["Si", 0.6667, 1.0, 0.4817], ["Si", 0.8333, 0.3333, 0.4817], ["Si", 0.0, 0.6667, 0.4817], ["Si", 0.0, 0.1667, 0.4817], ["C", 0.1667, 0.6667, 0.4681], ["C", 0.3333, 0.0, 0.4681], ["C", 0.1667, 0.1667, 0.4681], ["C", 0.3333, 0.5, 0.4681], ["C", 0.5, 0.8333, 0.4681], ["C", 0.5, 0.3333, 0.4681], ["C", 0.6667, 0.6667, 0.4681], ["C", 0.8333, 0.0, 0.4681], ["C", 0.6667, 0.1667, 0.4681], ["C", 0.8333, 0.5, 0.4681], ["C", 0.0, 0.8333, 0.4681], ["C", 0.0, 0.3333, 0.4681], ["Si", 0.1667, 0.6667, 0.4274], ["Si", 0.3333, 0.0, 0.4274], ["Si", 0.1667, 0.1667, 0.4274], ["Si", 0.3333, 0.5, 0.4274], ["Si", 0.5, 0.8333, 0.4274], ["Si", 0.5, 0.3333, 0.4274], ["Si", 0.6667, 0.6667, 0.4274], ["Si", 0.8333, 0.0, 0.4274], ["Si", 0.6667, 0.1667, 0.4274], ["Si", 0.8333, 0.5, 0.4274], ["Si", 0.0, 0.8333, 0.4274], ["Si", 0.0, 0.3333, 0.4274], ["C", 1.0, 0.5, 0.414], ["C", 0.1667, 0.8333, 0.414], ["C", 0.0, 0.0, 0.414], ["C", 0.1667, 0.3333, 0.414], ["C", 0.3333, 0.6667, 0.414], ["C", 0.3333, 0.1667, 0.414], ["C", 0.5, 0.5, 0.414], ["C", 0.6667, 0.8333, 0.414], ["C", 0.5, 1.0, 0.414], ["C", 0.6667, 0.3333, 0.414], ["C", 0.8333, 0.6667, 0.414], ["C", 0.8333, 0.1667, 0.414], ["Si", 1.0, 0.5, 0.3732], ["Si", 0.1667, 0.8333, 0.3732], ["Si", 0.0, 0.0, 0.3732], ["Si", 0.1667, 0.3333, 0.3732], ["Si", 0.3333, 0.6667, 0.3732], ["Si", 0.3333, 0.1667, 0.3732], ["Si", 0.5, 0.5, 0.3732], ["Si", 0.6667, 0.8333, 0.3732], ["Si", 0.5, 1.0, 0.3732], ["Si", 0.6667, 0.3333, 0.3732], ["Si", 0.8333, 0.6667, 0.3732], ["Si", 0.8333, 0.1667, 0.3732], ["C", 0.1667, 0.6667, 0.3596], ["C", 0.3333, 0.0, 0.3596], ["C", 0.1667, 0.1667, 0.3596], ["C", 0.3333, 0.5, 0.3596], ["C", 0.5, 0.8333, 0.3596], ["C", 0.5, 0.3333, 0.3596], ["C", 0.6667, 0.6667, 0.3596], ["C", 0.8333, 0.0, 0.3596], ["C", 0.6667, 0.1667, 0.3596], ["C", 0.8333, 0.5, 0.3596], ["C", 0.0, 0.8333, 0.3596], ["C", 0.0, 0.3333, 0.3596], ["H", 0.1667, 0.6667, 0.3366], ["H", 0.3333, 0.0, 0.3366], ["H", 0.1667, 0.1667, 0.3366], ["H", 0.3333, 0.5, 0.3366], ["H", 0.5, 0.8333, 0.3366], ["H", 0.5, 0.3333, 0.3366], ["H", 0.6667, 0.6667, 0.3366], ["H", 0.8333, 0.0, 0.3366], ["H", 0.6667, 0.1667, 0.3366], ["H", 0.8333, 0.5, 0.3366], ["H", 0.0, 0.8333, 0.3366], ["H", 0.0, 0.3333, 0.3366], ["Si", 0.0002, 0.5054, 0.002], ["Si", 0.1675, 0.8381, 0.0008], ["Si", 0.0071, 0.997, 0.9976], ["Si", 0.1589, 0.3338, 0.9976], ["Si", 0.3401, 0.6716, 0.0016], ["Si", 0.3374, 0.1704, 0.0003], ["Si", 0.5052, 0.5004, 0.9999], ["Si", 0.6629, 0.8332, 0.0005], ["Si", 0.5003, 0.0024, 0.0003], ["Si", 0.6698, 0.3293, 0.0002], ["Si", 0.8281, 0.6631, 0.0016], ["Si", 0.838, 0.1704, 0.9996], ["C", 0.171, 0.6699, 0.0135], ["C", 0.3341, 0.0026, 0.0145], ["C", 0.1668, 0.1697, 0.0117], ["C", 0.3333, 0.4977, 0.0113], ["C", 0.502, 0.8375, 0.0149], ["C", 0.505, 0.3356, 0.0138], ["C", 0.6654, 0.669, 0.0143], ["C", 0.837, 0.9999, 0.0107], ["C", 0.6702, 0.1655, 0.0139], ["C", 0.8318, 0.4988, 0.0145], ["C", 0.9967, 0.8305, 0.0139], ["C", 0.0002, 0.3373, 0.0141], ["Si", 0.1678, 0.6676, 0.0543], ["Si", 0.3335, 0.0004, 0.0544], ["Si", 0.1663, 0.1672, 0.0532], ["Si", 0.3329, 0.4984, 0.0535], ["Si", 0.5004, 0.8346, 0.0547], ["Si", 0.5012, 0.3337, 0.0542], ["Si", 0.6663, 0.6671, 0.0545], ["Si", 0.8342, 0.9997, 0.0532], ["Si", 0.6674, 0.1665, 0.0542], ["Si", 0.8324, 0.4991, 0.0547], ["Si", 0.999, 0.8331, 0.0542], ["Si", 1.0, 0.3339, 0.0543], ["C", 0.1667, 0.5, 0.0677], ["C", 0.3333, 0.8333, 0.0677], ["C", 0.1667, 1.0, 0.0677], ["C", 0.3333, 0.3333, 0.0677], ["C", 0.5, 0.6667, 0.0677], ["C", 0.5, 0.1667, 0.0677], ["C", 0.6667, 0.5, 0.0677], ["C", 0.8333, 0.8333, 0.0677], ["C", 0.6667, 1.0, 0.0677], ["C", 0.8333, 0.3333, 0.0677], ["C", 0.0, 0.6667, 0.0677], ["C", 0.0, 0.1667, 0.0677], ["Si", 0.1667, 0.5, 0.1084], ["Si", 0.3333, 0.8333, 0.1084], ["Si", 0.1667, 1.0, 0.1084], ["Si", 0.3333, 0.3333, 0.1084], ["Si", 0.5, 0.6667, 0.1084], ["Si", 0.5, 0.1667, 0.1084], ["Si", 0.6667, 0.5, 0.1084], ["Si", 0.8333, 0.8333, 0.1084], ["Si", 0.6667, 1.0, 0.1084], ["Si", 0.8333, 0.3333, 0.1084], ["Si", 0.0, 0.6667, 0.1084], ["Si", 0.0, 0.1667, 0.1084], ["C", 0.1667, 0.6667, 0.122], ["C", 0.3333, 0.0, 0.122], ["C", 0.1667, 0.1667, 0.122], ["C", 0.3333, 0.5, 0.122], ["C", 0.5, 0.8333, 0.122], ["C", 0.5, 0.3333, 0.122], ["C", 0.6667, 0.6667, 0.122], ["C", 0.8333, 0.0, 0.122], ["C", 0.6667, 0.1667, 0.122], ["C", 0.8333, 0.5, 0.122], ["C", 0.0, 0.8333, 0.122], ["C", 0.0, 0.3333, 0.122], ["Si", 0.1667, 0.6667, 0.1627], ["Si", 0.3333, 0.0, 0.1627], ["Si", 0.1667, 0.1667, 0.1627], ["Si", 0.3333, 0.5, 0.1627], ["Si", 0.5, 0.8333, 0.1627], ["Si", 0.5, 0.3333, 0.1627], ["Si", 0.6667, 0.6667, 0.1627], ["Si", 0.8333, 0.0, 0.1627], ["Si", 0.6667, 0.1667, 0.1627], ["Si", 0.8333, 0.5, 0.1627], ["Si", 0.0, 0.8333, 0.1627], ["Si", 0.0, 0.3333, 0.1627], ["C", 1.0, 0.5, 0.1761], ["C", 0.1667, 0.8333, 0.1761], ["C", 0.0, 0.0, 0.1761], ["C", 0.1667, 0.3333, 0.1761], ["C", 0.3333, 0.6667, 0.1761], ["C", 0.3333, 0.1667, 0.1761], ["C", 0.5, 0.5, 0.1761], ["C", 0.6667, 0.8333, 0.1761], ["C", 0.5, 1.0, 0.1761], ["C", 0.6667, 0.3333, 0.1761], ["C", 0.8333, 0.6667, 0.1761], ["C", 0.8333, 0.1667, 0.1761], ["Si", 1.0, 0.5, 0.2169], ["Si", 0.1667, 0.8333, 0.2169], ["Si", 0.0, 0.0, 0.2169], ["Si", 0.1667, 0.3333, 0.2169], ["Si", 0.3333, 0.6667, 0.2169], ["Si", 0.3333, 0.1667, 0.2169], ["Si", 0.5, 0.5, 0.2169], ["Si", 0.6667, 0.8333, 0.2169], ["Si", 0.5, 1.0, 0.2169], ["Si", 0.6667, 0.3333, 0.2169], ["Si", 0.8333, 0.6667, 0.2169], ["Si", 0.8333, 0.1667, 0.2169], ["C", 0.1667, 0.6667, 0.2304], ["C", 0.3333, 0.0, 0.2304], ["C", 0.1667, 0.1667, 0.2304], ["C", 0.3333, 0.5, 0.2304], ["C", 0.5, 0.8333, 0.2304], ["C", 0.5, 0.3333, 0.2304], ["C", 0.6667, 0.6667, 0.2304], ["C", 0.8333, 0.0, 0.2304], ["C", 0.6667, 0.1667, 0.2304], ["C", 0.8333, 0.5, 0.2304], ["C", 0.0, 0.8333, 0.2304], ["C", 0.0, 0.3333, 0.2304], ["H", 0.1667, 0.6667, 0.2535], ["H", 0.3333, 0.0, 0.2535], ["H", 0.1667, 0.1667, 0.2535], ["H", 0.3333, 0.5, 0.2535], ["H", 0.5, 0.8333, 0.2535], ["H", 0.5, 0.3333, 0.2535], ["H", 0.6667, 0.6667, 0.2535], ["H", 0.8333, 0.0, 0.2535], ["H", 0.6667, 0.1667, 0.2535], ["H", 0.8333, 0.5, 0.2535], ["H", 0.0, 0.8333, 0.2535], ["H", 0.0, 0.3333, 0.2535], ["Al", 0.4924, 0.156, 0.9485], ["B", 0.294, 0.2292, 0.689], ["O", 0.4886, 0.7534, 0.9227], ["O", 0.2891, 0.7277, 0.8141], ["O", 0.0172, 0.2987, 0.679], ["B", 0.9866, 0.2977, 0.9498], ["B", 0.345, 0.6849, 0.9089], ["Al", 0.8514, 0.4626, 0.9362], ["O", 0.6421, 0.541, 0.8188], ["Al", 0.0893, 0.6598, 0.6495], ["Al", 0.7607, 0.9599, 0.7477], ["N", 0.7512, 0.8871, 0.8921], ["B", 0.6488, 0.8447, 0.8261], ["Al", 0.6675, 0.1734, 0.6407], ["N", 0.8, 0.9087, 0.8248], ["O", 0.9761, 0.6468, 0.6815], ["N", 0.1487, 0.9533, 0.9171], ["O", 0.004, 0.9718, 0.6244], ["O", 0.9196, 0.0272, 0.7203], ["B", 0.8556, 0.0027, 0.9045], ["N", 0.3734, 0.345, 0.7747], ["O", 0.5348, 0.5061, 0.625], ["B", 0.5882, 0.5968, 0.7481], ["B", 0.5658, 0.8862, 0.6394], ["Al", 0.6458, 0.6771, 0.6447], ["O", 0.7663, 0.9368, 0.6785], ["O", 0.5308, 0.2398, 0.777], ["N", 0.6401, 0.8234, 0.6255], ["Al", 0.1162, 0.1905, 0.88], ["N", 0.8383, 0.6823, 0.7837], ["B", 0.2758, 0.4988, 0.8685], ["B", 0.2487, 0.914, 0.7286], ["N", 0.6807, 0.0493, 0.7671], ["B", 0.5872, 0.9971, 0.7906], ["B", 0.3545, 0.4651, 0.7641], ["N", 0.1026, 0.8066, 0.6271], ["O", 0.7962, 0.6289, 0.9665], ["O", 0.9967, 0.5262, 0.9666], ["O", 0.2714, 0.5053, 0.7783], ["Al", 0.8677, 0.9026, 0.8598], ["O", 0.1232, 0.1871, 0.794], ["B", 0.9842, 0.8308, 0.6288], ["N", 0.4459, 0.5543, 0.7389], ["O", 0.8756, 0.6204, 0.7354], ["N", 0.5595, 0.8839, 0.8112], ["N", 0.1292, 0.28, 0.6259], ["Al", 0.1217, 0.6834, 0.9452], ["Al", 0.2363, 0.5444, 0.8123], ["O", 0.9747, 0.64, 0.9211], ["O", 0.6656, 0.2368, 0.7238], ["B", 0.1131, 0.4241, 0.6913], ["O", 0.6728, 0.3159, 0.9642], ["Al", 0.0012, 0.3201, 0.642], ["O", 0.5058, 0.0149, 0.9655], ["B", 0.8631, 0.9319, 0.6962], ["O", 0.0895, 0.7058, 0.8647], ["Al", 0.526, 0.5473, 0.8437], ["O", 0.5282, 0.6187, 0.675], ["O", 0.6307, 0.8174, 0.9651], ["B", 0.6249, 0.5025, 0.902], ["O", 0.9772, 0.1182, 0.9079], ["O", 0.2387, 0.7005, 0.9185], ["O", 0.2728, 0.2695, 0.7169], ["O", 0.9022, 0.8323, 0.6922], ["O", 0.122, 0.3383, 0.9623], ["B", 0.1177, 0.9334, 0.9483], ["O", 0.4285, 0.3365, 0.678], ["O", 0.3294, 0.4821, 0.8407], ["O", 0.5406, 0.9947, 0.6243], ["O", 0.864, 0.1951, 0.9645], ["Al", 0.5747, 0.0639, 0.7377], ["O", 0.9199, 0.3811, 0.872], ["N", 0.1719, 0.1065, 0.6783], ["O", 0.2655, 0.4922, 0.6859], ["Al", 0.1113, 0.0906, 0.7156], ["O", 0.6737, 0.1569, 0.6769], ["B", 0.283, 0.0905, 0.9075], ["O", 0.0277, 0.0754, 0.8503], ["B", 0.6658, 0.5398, 0.9525], ["O", 0.2919, 0.1073, 0.7966], ["Al", 0.4124, 0.4767, 0.7021], ["O", 0.0617, 0.437, 0.8267], ["B", 0.9717, 0.6966, 0.8524], ["B", 0.7872, 0.5828, 0.7585], ["Al", 0.988, 0.7604, 0.713], ["Al", 0.1615, 0.1412, 0.641], ["O", 0.9258, 0.7803, 0.8692], ["Al", 0.9713, 0.0461, 0.8102], ["B", 0.2607, 0.2153, 0.789], ["O", 0.1329, 0.9433, 0.729], ["B", 0.0297, 0.3987, 0.8537], ["B", 0.6345, 0.921, 0.6885], ["N", 0.1587, 0.8433, 0.9646], ["O", 0.629, 0.9429, 0.7177], ["B", 0.1708, 0.6662, 0.7022], ["O", 0.8922, 0.9415, 0.7735], ["N", 0.1261, 0.3772, 0.8763], ["N", 0.0144, 0.4909, 0.6299], ["N", 0.4488, 0.9979, 0.7961], ["Al", 0.3799, 0.6696, 0.6652], ["O", 0.0363, 0.9882, 0.9627], ["O", 0.366, 0.6906, 0.9664], ["B", 0.9364, 0.5084, 0.6941], ["O", 0.5809, 0.734, 0.8471], ["B", 0.5128, 0.3551, 0.7691], ["O", 0.4206, 0.1199, 0.9144], ["O", 0.3356, 0.665, 0.6275], ["N", 0.641, 0.3148, 0.6276], ["O", 0.2679, 0.1885, 0.8907], ["B", 0.4096, 0.8546, 0.81], ["B", 0.7853, 0.6145, 0.8123], ["N", 0.629, 0.4905, 0.7563], ["N", 0.5727, 0.546, 0.8814], ["B", 0.9993, 0.375, 0.8957], ["B", 0.4212, 0.1127, 0.7903], ["O", 0.3585, 0.1772, 0.9661], ["N", 0.3612, 0.6233, 0.8838], ["O", 0.5349, 0.5085, 0.9643], ["O", 0.1767, 0.7628, 0.7224], ["N", 0.066, 0.5129, 0.7057], ["O", 0.8906, 0.6188, 0.83], ["O", 0.8351, 0.7132, 0.6268], ["O", 0.2371, 0.7123, 0.6757], ["O", 0.3867, 0.998, 0.7325], ["B", 0.8175, 0.7938, 0.7725], ["Al", 0.5685, 0.7226, 0.8869], ["B", 0.7146, 0.262, 0.6972], ["B", 0.4979, 0.76, 0.9525], ["N", 0.955, 0.36, 0.9242], ["Al", 0.0595, 0.7842, 0.8964], ["O", 0.8052, 0.4033, 0.6879], ["O", 0.8282, 0.1835, 0.6253], ["N", 0.5199, 0.8649, 0.6685], ["Al", 0.4871, 0.3269, 0.6412], ["N", 0.6845, 0.4819, 0.9255], ["N", 0.3308, 0.1775, 0.6256], ["O", 0.7009, 0.7524, 0.751]]}, "definitions": "The barrier for holes is the channel's valence edge less the insulator's, and that for electrons is the insulator's conduction edge less the channel's. By our own rule, the glass's valence edge passes over one filled level for every 20 anions, which in oxides usually puts it 0.2 to 0.7 eV under the highest, and with nitrogen can put it further. Its conduction edge passes over up to as many empty levels that are spread over fewer than ten atoms.", "run_times": ["r²SCAN and HSE06 on the channel's crystal (8 atoms): 8 s on 16 vCPUs (Intel Xeon).", "melt, quench and vibrations of the glass with PET-MAD, 6 runs (138 atoms): 3,059 to 3,346 s each on 4 vCPUs (AMD EPYC).", "r²SCAN relaxation of the glass in the DFT code, 6 runs (138 atoms): 122 to 780 s each on 16 vCPUs (AMD EPYC, Intel Xeon).", "levels of the glass in the DFT code, once with HSE06 and twice with dielectric-dependent PBE0, 6 runs (138 atoms): 186 to 564 s each on 16 vCPUs (AMD EPYC, Intel Xeon).", "melt and quench of the insulator on the channel with PET-MAD, 10 runs (305 atoms): 953 to 2,760 s each on 16 vCPUs (AMD EPYC, Intel Xeon).", "r²SCAN relaxation of the stack in the DFT code, 10 runs (401 atoms): 177 to 413 s each on 16 vCPUs (AMD EPYC, Intel Xeon)."]}